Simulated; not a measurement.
{"formula": "MnCu4In", "space_group": "P6_3mc", "property": "magnetic ground state among collinear orders", "method": {"name": "r²SCAN", "program": "dft", "known_error": "On metals of V to Ni other than oxides and halides in our tests, it told rightly whether a magnet has a net moment or is an antiferromagnet in 82 of 96, made strong magnets' net moments 14% too large on average, and gave moments to 13 of 22 that have no magnetic order."}, "notes": ["The moments are spins alone, and a site's is that within a sphere whose radius is about 0.4 of its atom's shortest bond.", "A label such as Cu1 counts that element's sites, in the structure's order.", "The polarisation is averaged over about 0.1 eV.", "Moments that are too large can reverse the polarisation's sign, as they do in iron.", "In our tests r²SCAN made most magnetic metals' net moments too large, a few by over half. A weak moment can be several times too large, and even a large one may not be real."], "caution": "Some of these results are doubtful; see the notes after them.", "structure": {"cell": {"a": 4.914, "c": 7.874}, "sites": [["Mn", "2b", "1/3", "2/3", 0], ["Cu", "2a", 0, 0, 0.0643], ["Cu", "6c", 0.1695, 0.8305, 0.3143], ["In", "2b", "1/3", "2/3", 0.6261]], "relaxed_in": "r²SCAN", "starting_structure": "a calculated one from the Materials Project"}, "values": {"magnetic_order": "ferromagnetic", "kind_of_order_is_decided_in_this_method": true, "net_moment_μB_per_formula_unit": 4.27, "magnetisation_T": 0.6, "site_moments_μB": {"Mn": 4.2, "Cu1": 0.04, "Cu2": 0.03, "In": -0.04}, "spin_polarisation_at_fermi_level_percent": 34, "list_of_orders": [{"order": "parallel spins", "energy_meV_per_magnetic_atom": 0}, {"order": "spins opposed in half of the Mn–Mn pairs at 4.85 Å and none at 4.91 Å", "energy_meV_per_magnetic_atom": 37}, {"order": "spins opposed in all of the Mn–Mn pairs at 4.85 Å and none at 4.91 Å", "energy_meV_per_magnetic_atom": 69}, {"order": "spins opposed in half of the Mn–Mn pairs at 4.85 Å and 2/3 at 4.91 Å", "energy_meV_per_magnetic_atom": 70}]}, "measured": ["The measured magnetic order is ferromagnetic, at 22 K, by neutron diffraction (Provino et al., Acta Materialia, 2013).", "The measured ordered moment of its Mn atoms is 4.5 μB, at 22 K, by neutron diffraction (Provino et al., Acta Materialia, 2013).", "A real order can be non-collinear, or repeat over a longer distance than any of the few arrangements that are calculated.", "An ordered moment that is measured by neutrons includes the orbital part, and in an antiferromagnet is lowered by zero-point fluctuations of the spins, while a calculated one is the spin within a sphere."], "ground_state": {"method": "r²SCAN", "program": "dft", "energy_above_hull_meV_per_atom": 0}, "notes_on_the_results": {"notes": ["By their coarse meshes of k-points, the list's energies can be several meV off.", "This is the lowest state found from six collinear starts. The list's distances and energies, per Mn, are from rougher runs with fewer k-points, on the structure relaxed from parallel spins. With the full k-points, and relaxed only where that promised a gain, the best other state lies 51 meV per Mn higher. The list leaves out further states, from +79 up."]}}